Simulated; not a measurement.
{"formula": "Ag5SbTe4", "space_group": "C2/m", "property": "band gap", "method": {"name": "HSE06, without phonons or spin–orbit coupling, but for the values that name the coupling", "program": "dft", "known_error": "In our tests HSE06 closed several narrow gaps, of up to 0.3 eV, and an optical one of 0.75 eV. A zero can also be false where the real crystal has a lower symmetry."}, "notes": ["The calculation keeps the crystal's symmetry, so it could miss a gap that needs orbitals or charges to order, or atoms to pair.", "The remaining notes are on the crystal's structure and ground state.", "r²SCAN+rVV10 puts Cu's and Ag's filled d levels too high, so such a compound's gap is typically 0.6 to 1.1 eV too narrow, and can close."], "caution": "The crystal's structure or ground state is in some doubt; see the notes after the results.", "structure": {"cell": {"a": 17.06, "b": 4.68, "c": 6.751, "beta": 108.71}, "sites": [["Ag", "2a", 0, 0, 0], ["Ag", "4i", 0.2613, 0, 0.6453], ["Ag", "4i", 0.3151, 0, 0.2762], ["Sb", "2c", 0, 0, 0.5], ["Te", "4i", 0.1513, 0, 0.9041], ["Te", "4i", 0.4279, 0, 0.6997]], "relaxed_in": "r²SCAN+rVV10", "starting_structure": "a calculated one from the Alexandria database"}, "values": {"band_gap_eV": 0.0, "band_gap_with_spin_orbit_eV": 0.0}, "ground_state": {"method": "r²SCAN+rVV10", "program": "dft", "energy_above_hull_meV_per_atom": 98, "band_gap_eV": 0.0, "band_gap_with_spin_orbit_eV": 0.0, "magnetic_order": "none"}, "notes_on_the_results": {"notes": ["The valence and conduction bands overlap, by at least 0.33 eV.", "When HSE06 is made self-consistent with spin–orbit coupling, any gap is still under 0.05 eV.", "The remaining notes are on the crystal's structure and ground state.", "The crystal's relaxation moved far from the starting structure.", "Another structure of this formula, one built by analogy in space group Cmc2_1, lies 61 meV per atom below the crystal."]}, "run_times": {"this_property": ["HSE06 single point with band energies (10 atoms, 72 k-points, bands at 5 k-points): 35 s on 16 vCPUs (AMD EPYC).", "HSE06 single point (10 atoms, 72 k-points): 22 s on 16 vCPUs (AMD EPYC).", "HSE06+SOC single point with band energies (10 atoms, 72 k-points, bands at 1 k-point): 2.7 min on 32 vCPUs (AMD EPYC).", "Together these used 1.7 vCPU-hours."]}}